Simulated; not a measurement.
{"formula": "Ge2Ta2O7", "space_group": "Cmc2_1", "property": "effective masses", "method": {"name": "r²SCAN without spin–orbit coupling or phonons, as the bare bands' conductivity masses, averaged over each edge's carriers at 300 K", "program": "The DFT code and BoltzTraP2 26.3.1", "known_error": "In our tests against HSE06 with spin–orbit coupling, r²SCAN's mean masses were 8% off for the electrons of 12 semiconductors and 13% off for the holes of nine, which were mostly too light."}, "notes": ["A carrier's mass is the harmonic mean over directions.", "The distance to the next band is the least at one k-point, among the states within 0.1 eV of the edge.", "Spin–orbit coupling on its heavy atoms can change the masses markedly.", "Coordinates of k are in the reciprocal axes of the conventional cell.", "The remaining notes are on the crystal's structure and ground state.", "The gap in r²SCAN is typically 20 to 30% too narrow, by our tests."], "structure": {"cell": {"a": 3.907, "b": 26.117, "c": 5.691}, "sites": [["Ge", "4a", 0, 0.0672, 0], ["Ge", "4a", 0, 0.2116, 0.3516], ["Ta", "4a", 0, 0.3374, 0.4053], ["Ta", "4a", 0, 0.4449, 0.9353], ["O", "4a", 0, 0.0577, 0.3508], ["O", "4a", 0, 0.1495, 0.9347], ["O", "4a", 0, 0.2768, 0.2201], ["O", "4a", 0, 0.2981, 0.6849], ["O", "4a", 0, 0.3863, 0.1219], ["O", "4a", 0, 0.4059, 0.603], ["O", "4a", 0, 0.494, 0.1676]], "relaxed_in": "r²SCAN", "starting_structure": "a calculated one from the Alexandria database"}, "values": {"electron_mass_mₑ": 0.96, "electron_masses_by_direction_mₑ": {"along a": 0.47, "along b": 1.7, "along c": 2.5}, "electron_density_of_states_mass_mₑ": 1.2, "effective_density_of_conduction_states_at_300_K_per_cm3": 3.2e+19, "conduction_bottom_at": "zone-boundary point k = (0, 1, 0)", "distance_to_the_next_conduction_band_eV": 0.15, "hole_mass_mₑ": 2.5, "hole_masses_by_direction_mₑ": {"along a": 1.2, "along c": 3.0, "along b": 29}, "hole_density_of_states_mass_mₑ": 3.2, "effective_density_of_valence_states_at_300_K_per_cm3": 1.4e+20, "valence_top_at": "near k = (0.51, 0, 0)", "distance_to_the_next_valence_band_eV": 0.12}, "ground_state": {"method": "r²SCAN", "program": "dft", "energy_above_hull_meV_per_atom": 160, "magnetic_order": "none"}, "run_times": {"this_property": ["r²SCAN single point with band energies, 5 runs (22 atoms, 40 k-points): from 12 s (bands at 38 k-points) to 54 s (bands at 320 k-points) on 16 vCPUs (AMD EPYC), summing to 2.6 min.", "r²SCAN single point with band energies (22 atoms, 40 k-points, bands at 1 k-point): 20 s on 4 vCPUs (AMD EPYC).", "BoltzTraP2, band interpolation and Boltzmann transport (22 atoms, 5 bands, 216 irreducible k-points): 5 s on 4 vCPUs (AMD EPYC).", "Together these used 44 vCPU-minutes."]}}